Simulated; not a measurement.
{"formula": "Bi2SiO5", "space_group": "C2/c", "property": "elastic stiffness", "method": {"name": "r²SCAN, from the stresses under strains of about 1% with the atoms relaxed, at 0 K", "program": "dft", "known_error": "In our tests of r²SCAN on semiconductors and insulators without moments, the bulk modulus was typically 6% from the measured one (167 crystals), and the shear modulus 4%, mostly too high (57)."}, "notes": ["The constants are the independent ones, in Voigt's notation, with x along a and y in the plane of a and b.", "The first three moduli are a polycrystal's, as Hill's means of Reuss's and Voigt's bounds, and they give the sound speeds and the Debye temperature. The hydrostatic bulk modulus is a single crystal's, in the limit of zero pressure. The minimum conductivity is Cahill's estimate of what vibrations alone would carry in the same solid fully disordered, at high temperature, and isn't the crystal's.", "An elastically stable crystal can still have unstable vibrations.", "The values leave out spin–orbit coupling.", "The remaining notes are on the crystal's structure and ground state.", "With spin–orbit coupling a gap in r²SCAN is usually too narrow, so it needn't be nearer the real one than the gap without."], "caution": "The crystal's structure or ground state is in some doubt; see the notes after the results.", "values": {"bulk_modulus_GPa": 46.7, "shear_modulus_GPa": 31.3, "young_modulus_GPa": 76.7, "poisson_ratio": 0.23, "elastically_stable": true, "elastic_constants_GPa": {"C11": 68.5, "C12": 7.5, "C13": 44.6, "C22": 136, "C23": 29.0, "C33": 79.3, "C44": 31.2, "C55": 46.9, "C66": 29.6, "C15": 7.9, "C25": 21.0, "C35": 10.7, "C46": 0.4}, "density_g_per_cm3": 7.43, "hydrostatic_bulk_modulus_GPa": 43.9, "bulk_modulus_bounds_GPa": [43.9, 49.5], "shear_modulus_bounds_GPa": [27.5, 35.0], "universal_anisotropy_index": 1.5, "bulk_over_shear_modulus": 1.49, "young_moduli_along_x_y_z_GPa": [42.6, 116, 45.9], "linear_compressibilities_along_x_y_z_per_TPa": [11.7, 6.72, 4.38], "longitudinal_sound_speed_km_per_s": 3.45, "transverse_sound_speed_km_per_s": 2.05, "mean_sound_speed_km_per_s": 2.27, "debye_temperature_K": 276, "minimum_lattice_thermal_conductivity_W_per_m_K": 0.7}, "measured": ["Measured on Bi2SiO5 (monoclinic ferroelectric, Cc): bulk modulus 69 GPa (300 K, high-pressure synchrotron powder XRD)."], "structure": {"cell": {"a": 14.447, "b": 6.884, "c": 11.095, "beta": 121.52}, "sites": [["Bi", "8f", 0.0471, 0.2461, 0.4877], ["Bi", "8f", 0.1474, 0.109, 0.8406], ["Si", "8f", 0.1802, 0.4176, 0.3211], ["O", "8f", 0.0208, 0.0788, 0.9004], ["O", "8f", 0.0987, 0.5223, 0.1707], ["O", "8f", 0.1269, 0.2117, 0.3286], ["O", "8f", 0.1932, 0.4461, 0.9505], ["O", "8f", 0.1998, 0.1151, 0.6569]], "relaxed_in": "r²SCAN", "starting_structure": "a calculated one from the Alexandria database"}, "ground_state": {"method": "r²SCAN", "program": "dft", "energy_above_hull_meV_per_atom": 49, "magnetic_order": "none"}, "notes_on_the_results": {"notes": ["The remaining notes are on the crystal's structure and ground state.", "The crystal's relaxation moved far from the starting structure.", "Another structure of this formula, one from the Materials Project in space group Cmc2_1, lies 38 meV per atom below the crystal.", "Without spin–orbit coupling, a wide gap in r²SCAN of an oxide of Bi is typically within about 10% of the measured edge of absorption."]}, "run_times": {"this_property": ["r²SCAN relaxation in a fixed cell for the elastic constants, 9 runs (32 atoms, 48 k-points): from 22 s (5 steps) to 58 s (7 steps) on 16 vCPUs (AMD EPYC), summing to 6.3 min."]}}